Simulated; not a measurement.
{"series": "O on the dangling bonds in a stack of SiO₂ on the polar faces of 4H-SiC", "what_changes": "the site", "about": "These values are gathered from the members' own records, and the series may have further members that aren't given here. A pair of members is compared in the methods that have both. The methods disagree on it if two put it in opposite orders, each by more than any stated margin, and it's otherwise too close to tell if one is within that margin. Signs are counted likewise. A percentage is null where the mean size is within the margin. Agreement between methods doesn't show that they're right.", "quantities": [{"quantity": "the binding energy against the free atoms or radicals, in eV, with the Fermi level at mid-gap in 4H-SiC", "methods_and_checks": ["Plane-wave PAW DFT, with waves that fade out about a cutoff of 510 eV and end at 561, the one k-point (¼, ¼, ¼) and 0.01 eV of Gaussian smearing. The meta-GGA r²SCAN and the screened hybrid HSE06 each relaxed all the atoms, at a fixed lattice. The learned potential PET-MAD proposed the forms. Each defect is in its lowest held charge, and a group such as OH is whole unless a note says otherwise. A layer's band edges are calculated apart, in the same functional on a k-mesh, and lined up by the potential at its inner atoms. They are the bulk material's, and lack a thin layer's confinement, though a monolayer's are those of the lone sheet. A crystal's have r²SCAN's shift from spin–orbit coupling, which nothing else has, and a glass's lie in the tails of its bands. Against 10 measured activation energies of H₂'s reaction with dangling bonds and of the H's loss, with zero-point terms, HSE06 was 0.35 eV off on average (16% of their size). That missed our marks, but beat predicting no change between like cases. The others' mean misses were: HISS 0.36 eV (17%), r²SCAN 0.39 eV (18%). At the Si and Ge of a channel, its barriers counted from H₂ in the gas were on average 0.33 eV too low (21%), and its energies to free an H atom 0.48 eV too high (18%). Some of the measured barriers count from H₂ dissolved in the oxide, which could move that first error by 0.1 eV (6%) either way. Those are all in Si, SiGe, SiC or SiO₂, and no other material's, passivant's or step's energy was checked. r²SCAN's anharmonic X–H stretches were on average 2.6% from 12 measured ones, some of them on free surfaces. That failed our check, as it did no better between like cases than predicting no change. Against 10 measured levels of dangling bonds at Si and SiC under SiO₂, HSE06 was 0.58 eV off on average (28% of the gap). That failed our check, as it did no better between like cases than predicting no change. On Si its +1/0 levels were on average 0.31 eV too low (28%), and its 0/−1 levels 0.13 eV too high (12%). On SiC those of a C adatom over a second-layer C, which may not be the measured centre, were 2.01 eV too high (62%). On the hollow site, which was tried afterwards, its +1/0 level was 0.43 eV too low (13%), and its 0/−1 level 0.92 eV too high (28%). Against 46 measured levels of main-group defects in bulk crystals, placed in the middle of such stacks' channels, HSE06 gave a value for 43, and was 0.13 eV off on average (7% of the gap). That missed our marks, but beat predicting no change between like cases. Against 24 measured levels of transition metals placed likewise, HSE06 was 0.18 eV off on average (13% of the gap). That passed our check. Against 9 measured levels in insulators, which are less surely assigned, HSE06 gave a value for 7, and was 0.54 eV off on average (8% of the insulator's calculated gap), mostly too low. That missed our marks, but beat predicting no change between like cases. Against 36 measured valence offsets at insulators, HSE06 was 0.73 eV off on average (36% of their size), mostly too low. That missed our marks, but beat predicting no change between like cases. HSE06's isotropic hyperfine couplings were a median of 22% from 9 measured ones. That missed our marks, but beat predicting no change between like cases. For SiO₂ on the polar faces of 4H-SiC, the HSE06 barrier for holes from 4H-SiC into amorphous SiO₂, at its (0001) face, is 0.64 eV (23%) under the median of 4 laboratories' measurements, which span 1.1 eV. For SiO₂ on the polar faces of 4H-SiC, the HSE06 barrier for electrons from the valence edge of 4H-SiC into amorphous SiO₂, at its (0001) face, is 0.72 eV (12%) under one laboratory's measurement."], "members": [{"member": "a dangling bond on C, backed by three Si (a C adatom over a second-layer C), at H182, 0.4 Å into the amorphous SiO₂ from interface 1, the Si face, (0001), of 4H-SiC under SiO₂", "note": "At mid-gap HSE06 has the charge +1 when bare, and 0 with the passivant. The stack was built round an H atom at this site, so a larger passivant may have less room than one that was there as the insulator grew. With the passivant: In HSE06's charge +3, +2, +1, 0 and −1 every held start rebonded, so that the defect left the site at which it was made, or spread into the glass. With the passivant: In HSE06's charge +3 and +2 the defect's rebonding has left Si175 short of a bond, about 4 Å away and 0.8 Å into the 4H-SiC from interface 1, the Si face, (0001), of 4H-SiC under SiO₂. In charge +2 an unpaired electron is centred there. In HSE06's charge +3 and +2 the defect's rebonding has left Si176 short of a bond, about 4 Å away and 1.2 Å into the 4H-SiC from interface 1, the Si face, (0001), of 4H-SiC under SiO₂. A carrier on such an atom counts as staying at the defect, but the place given doesn't follow it there.", "HSE06": 4.86, "HISS": 4.69, "r²SCAN": 5.29}, {"member": "a dangling bond on C, backed by three Si, at H185, 1.0 Å into the 4H-SiC from interface 2, the C face, (000-1), of 4H-SiC under SiO₂", "note": "The stack was built round an H atom at this site, so a larger passivant may have less room than one that was there as the insulator grew. In HSE06 the passivant isn't only a cap, as it also bonds to other atoms: in charge −1, Si18. Such a charge's energies aren't those of one bond.", "HSE06": 3.65, "HISS": 3.46, "r²SCAN": 3.87}, {"member": "a dangling bond on C, backed by three Si, at H187, 0.9 Å into the 4H-SiC from interface 2, the C face, (000-1), of 4H-SiC under SiO₂", "note": "The stack was built round an H atom at this site, so a larger passivant may have less room than one that was there as the insulator grew. In HSE06 the passivant isn't only a cap, as it also bonds to other atoms: in charge −1, Si206. Such a charge's energies aren't those of one bond.", "HSE06": 3.76, "HISS": 3.55, "r²SCAN": 3.97}, {"member": "a dangling bond on Si, backed by three C, at H183, 0.8 Å into the 4H-SiC from interface 1, the Si face, (0001), of 4H-SiC under SiO₂", "note": "At mid-gap HSE06 has the charge +1 when bare, and −1 with the passivant. The stack was built round an H atom at this site, so a larger passivant may have less room than one that was there as the insulator grew. In HSE06 the passivant isn't only a cap, as it also bonds to other atoms: in charge +1, C153; in charge −1, Si220. Such a charge's energies aren't those of one bond. With the passivant: In HSE06's charge +1 every held start rebonded, so that the defect left the site at which it was made, or spread into the glass. A level to a charge that stayed includes that rearrangement, which needn't be undone when the carrier returns.", "HSE06": 5.38, "HISS": 5.25, "r²SCAN": 6.03}, {"member": "a dangling bond on Si, backed by three O, at H189, 4.6 Å into the amorphous SiO₂ from interface 1, the Si face, (0001), of 4H-SiC under SiO₂", "note": "At mid-gap HSE06 has the charge +1 when bare, and −1 with the passivant. The stack was built round an H atom at this site, so a larger passivant may have less room than one that was there as the insulator grew. In HSE06 the passivant isn't only a cap, as it also bonds to other atoms: in charge −1, Si218. Such a charge's energies aren't those of one bond.", "HSE06": 5.52, "HISS": 5.32, "r²SCAN": 6.21}], "agreement": {"margin": 0.05, "all methods": {"on_each_member's_sign": {"agree": 5, "disagree": 0}, "on_each_pair's_order": {"agree": 10, "disagree": 0}}, "HISS against HSE06": {"on_each_member's_sign": {"agree": 5, "disagree": 0}, "on_each_pair's_order": {"agree": 10, "disagree": 0}, "mean_difference": -0.18, "mean_absolute_difference_as_percent_of_the_mean_size": 3.9, "mean_absolute_difference_in_changes_between_members_as_percent_of_their_mean_size": 3.5}, "r²SCAN against HSE06": {"on_each_member's_sign": {"agree": 5, "disagree": 0}, "on_each_pair's_order": {"agree": 10, "disagree": 0}, "mean_difference": 0.44, "mean_absolute_difference_as_percent_of_the_mean_size": 9.5, "mean_absolute_difference_in_changes_between_members_as_percent_of_their_mean_size": 25.9}}}, {"quantity": "the energy that passivation takes up, in eV, with atoms exchanged with their elements and the Fermi level at mid-gap in 4H-SiC", "methods_and_checks": ["Plane-wave PAW DFT, with waves that fade out about a cutoff of 510 eV and end at 561, the one k-point (¼, ¼, ¼) and 0.01 eV of Gaussian smearing. The meta-GGA r²SCAN and the screened hybrid HSE06 each relaxed all the atoms, at a fixed lattice. The learned potential PET-MAD proposed the forms. Each defect is in its lowest held charge, and a group such as OH is whole unless a note says otherwise. A layer's band edges are calculated apart, in the same functional on a k-mesh, and lined up by the potential at its inner atoms. They are the bulk material's, and lack a thin layer's confinement, though a monolayer's are those of the lone sheet. A crystal's have r²SCAN's shift from spin–orbit coupling, which nothing else has, and a glass's lie in the tails of its bands. Against 10 measured activation energies of H₂'s reaction with dangling bonds and of the H's loss, with zero-point terms, HSE06 was 0.35 eV off on average (16% of their size). That missed our marks, but beat predicting no change between like cases. The others' mean misses were: HISS 0.36 eV (17%), r²SCAN 0.39 eV (18%). At the Si and Ge of a channel, its barriers counted from H₂ in the gas were on average 0.33 eV too low (21%), and its energies to free an H atom 0.48 eV too high (18%). Some of the measured barriers count from H₂ dissolved in the oxide, which could move that first error by 0.1 eV (6%) either way. Those are all in Si, SiGe, SiC or SiO₂, and no other material's, passivant's or step's energy was checked. r²SCAN's anharmonic X–H stretches were on average 2.6% from 12 measured ones, some of them on free surfaces. That failed our check, as it did no better between like cases than predicting no change. Against 10 measured levels of dangling bonds at Si and SiC under SiO₂, HSE06 was 0.58 eV off on average (28% of the gap). That failed our check, as it did no better between like cases than predicting no change. On Si its +1/0 levels were on average 0.31 eV too low (28%), and its 0/−1 levels 0.13 eV too high (12%). On SiC those of a C adatom over a second-layer C, which may not be the measured centre, were 2.01 eV too high (62%). On the hollow site, which was tried afterwards, its +1/0 level was 0.43 eV too low (13%), and its 0/−1 level 0.92 eV too high (28%). Against 46 measured levels of main-group defects in bulk crystals, placed in the middle of such stacks' channels, HSE06 gave a value for 43, and was 0.13 eV off on average (7% of the gap). That missed our marks, but beat predicting no change between like cases. Against 24 measured levels of transition metals placed likewise, HSE06 was 0.18 eV off on average (13% of the gap). That passed our check. Against 9 measured levels in insulators, which are less surely assigned, HSE06 gave a value for 7, and was 0.54 eV off on average (8% of the insulator's calculated gap), mostly too low. That missed our marks, but beat predicting no change between like cases. Against 36 measured valence offsets at insulators, HSE06 was 0.73 eV off on average (36% of their size), mostly too low. That missed our marks, but beat predicting no change between like cases. HSE06's isotropic hyperfine couplings were a median of 22% from 9 measured ones. That missed our marks, but beat predicting no change between like cases. For SiO₂ on the polar faces of 4H-SiC, the HSE06 barrier for holes from 4H-SiC into amorphous SiO₂, at its (0001) face, is 0.64 eV (23%) under the median of 4 laboratories' measurements, which span 1.1 eV. For SiO₂ on the polar faces of 4H-SiC, the HSE06 barrier for electrons from the valence edge of 4H-SiC into amorphous SiO₂, at its (0001) face, is 0.72 eV (12%) under one laboratory's measurement."], "members": [{"member": "a dangling bond on C, backed by three Si (a C adatom over a second-layer C), at H182, 0.4 Å into the amorphous SiO₂ from interface 1, the Si face, (0001), of 4H-SiC under SiO₂", "note": "At mid-gap HSE06 has the charge +1 when bare, and 0 with the passivant. The stack was built round an H atom at this site, so a larger passivant may have less room than one that was there as the insulator grew. With the passivant: In HSE06's charge +3, +2, +1, 0 and −1 every held start rebonded, so that the defect left the site at which it was made, or spread into the glass. With the passivant: In HSE06's charge +3 and +2 the defect's rebonding has left Si175 short of a bond, about 4 Å away and 0.8 Å into the 4H-SiC from interface 1, the Si face, (0001), of 4H-SiC under SiO₂. In charge +2 an unpaired electron is centred there. In HSE06's charge +3 and +2 the defect's rebonding has left Si176 short of a bond, about 4 Å away and 1.2 Å into the 4H-SiC from interface 1, the Si face, (0001), of 4H-SiC under SiO₂. A carrier on such an atom counts as staying at the defect, but the place given doesn't follow it there.", "HSE06": -2.14, "HISS": -2.15, "r²SCAN": -2.46}, {"member": "a dangling bond on C, backed by three Si, at H185, 1.0 Å into the 4H-SiC from interface 2, the C face, (000-1), of 4H-SiC under SiO₂", "note": "The stack was built round an H atom at this site, so a larger passivant may have less room than one that was there as the insulator grew. In HSE06 the passivant isn't only a cap, as it also bonds to other atoms: in charge −1, Si18. Such a charge's energies aren't those of one bond.", "HSE06": -0.94, "HISS": -0.92, "r²SCAN": -1.05}, {"member": "a dangling bond on C, backed by three Si, at H187, 0.9 Å into the 4H-SiC from interface 2, the C face, (000-1), of 4H-SiC under SiO₂", "note": "The stack was built round an H atom at this site, so a larger passivant may have less room than one that was there as the insulator grew. In HSE06 the passivant isn't only a cap, as it also bonds to other atoms: in charge −1, Si206. Such a charge's energies aren't those of one bond.", "HSE06": -1.05, "HISS": -1.02, "r²SCAN": -1.15}, {"member": "a dangling bond on Si, backed by three C, at H183, 0.8 Å into the 4H-SiC from interface 1, the Si face, (0001), of 4H-SiC under SiO₂", "note": "At mid-gap HSE06 has the charge +1 when bare, and −1 with the passivant. The stack was built round an H atom at this site, so a larger passivant may have less room than one that was there as the insulator grew. In HSE06 the passivant isn't only a cap, as it also bonds to other atoms: in charge +1, C153; in charge −1, Si220. Such a charge's energies aren't those of one bond. With the passivant: In HSE06's charge +1 every held start rebonded, so that the defect left the site at which it was made, or spread into the glass. A level to a charge that stayed includes that rearrangement, which needn't be undone when the carrier returns.", "HSE06": -2.67, "HISS": -2.71, "r²SCAN": -3.2}, {"member": "a dangling bond on Si, backed by three O, at H189, 4.6 Å into the amorphous SiO₂ from interface 1, the Si face, (0001), of 4H-SiC under SiO₂", "note": "At mid-gap HSE06 has the charge +1 when bare, and −1 with the passivant. The stack was built round an H atom at this site, so a larger passivant may have less room than one that was there as the insulator grew. In HSE06 the passivant isn't only a cap, as it also bonds to other atoms: in charge −1, Si218. Such a charge's energies aren't those of one bond.", "HSE06": -2.8, "HISS": -2.79, "r²SCAN": -3.38}], "agreement": {"margin": 0.05, "all methods": {"on_each_member's_sign": {"agree": 5, "disagree": 0}, "on_each_pair's_order": {"agree": 10, "disagree": 0}}, "HISS against HSE06": {"on_each_member's_sign": {"agree": 5, "disagree": 0}, "on_each_pair's_order": {"agree": 10, "disagree": 0}, "mean_difference": 0.002, "mean_absolute_difference_as_percent_of_the_mean_size": 1.1, "mean_absolute_difference_in_changes_between_members_as_percent_of_their_mean_size": 3.2}, "r²SCAN against HSE06": {"on_each_member's_sign": {"agree": 5, "disagree": 0}, "on_each_pair's_order": {"agree": 10, "disagree": 0}, "mean_difference": -0.328, "mean_absolute_difference_as_percent_of_the_mean_size": 17.1, "mean_absolute_difference_in_changes_between_members_as_percent_of_their_mean_size": 25.8}}}, {"quantity": "the level +1/0 with the passivant, in eV over the valence edge of 4H-SiC", "methods_and_checks": ["Plane-wave PAW DFT, with waves that fade out about a cutoff of 510 eV and end at 561, the one k-point (¼, ¼, ¼) and 0.01 eV of Gaussian smearing. The meta-GGA r²SCAN and the screened hybrid HSE06 each relaxed all the atoms, at a fixed lattice. The learned potential PET-MAD proposed the forms. Each defect is in its lowest held charge, and a group such as OH is whole unless a note says otherwise. A layer's band edges are calculated apart, in the same functional on a k-mesh, and lined up by the potential at its inner atoms. They are the bulk material's, and lack a thin layer's confinement, though a monolayer's are those of the lone sheet. A crystal's have r²SCAN's shift from spin–orbit coupling, which nothing else has, and a glass's lie in the tails of its bands. Against 10 measured activation energies of H₂'s reaction with dangling bonds and of the H's loss, with zero-point terms, HSE06 was 0.35 eV off on average (16% of their size). That missed our marks, but beat predicting no change between like cases. The others' mean misses were: HISS 0.36 eV (17%), r²SCAN 0.39 eV (18%). At the Si and Ge of a channel, its barriers counted from H₂ in the gas were on average 0.33 eV too low (21%), and its energies to free an H atom 0.48 eV too high (18%). Some of the measured barriers count from H₂ dissolved in the oxide, which could move that first error by 0.1 eV (6%) either way. Those are all in Si, SiGe, SiC or SiO₂, and no other material's, passivant's or step's energy was checked. r²SCAN's anharmonic X–H stretches were on average 2.6% from 12 measured ones, some of them on free surfaces. That failed our check, as it did no better between like cases than predicting no change. Against 10 measured levels of dangling bonds at Si and SiC under SiO₂, HSE06 was 0.58 eV off on average (28% of the gap). That failed our check, as it did no better between like cases than predicting no change. On Si its +1/0 levels were on average 0.31 eV too low (28%), and its 0/−1 levels 0.13 eV too high (12%). On SiC those of a C adatom over a second-layer C, which may not be the measured centre, were 2.01 eV too high (62%). On the hollow site, which was tried afterwards, its +1/0 level was 0.43 eV too low (13%), and its 0/−1 level 0.92 eV too high (28%). Against 46 measured levels of main-group defects in bulk crystals, placed in the middle of such stacks' channels, HSE06 gave a value for 43, and was 0.13 eV off on average (7% of the gap). That missed our marks, but beat predicting no change between like cases. Against 24 measured levels of transition metals placed likewise, HSE06 was 0.18 eV off on average (13% of the gap). That passed our check. Against 9 measured levels in insulators, which are less surely assigned, HSE06 gave a value for 7, and was 0.54 eV off on average (8% of the insulator's calculated gap), mostly too low. That missed our marks, but beat predicting no change between like cases. Against 36 measured valence offsets at insulators, HSE06 was 0.73 eV off on average (36% of their size), mostly too low. That missed our marks, but beat predicting no change between like cases. HSE06's isotropic hyperfine couplings were a median of 22% from 9 measured ones. That missed our marks, but beat predicting no change between like cases. For SiO₂ on the polar faces of 4H-SiC, the HSE06 barrier for holes from 4H-SiC into amorphous SiO₂, at its (0001) face, is 0.64 eV (23%) under the median of 4 laboratories' measurements, which span 1.1 eV. For SiO₂ on the polar faces of 4H-SiC, the HSE06 barrier for electrons from the valence edge of 4H-SiC into amorphous SiO₂, at its (0001) face, is 0.72 eV (12%) under one laboratory's measurement."], "members": [{"member": "a dangling bond on C, backed by three Si (a C adatom over a second-layer C), at H182, 0.4 Å into the amorphous SiO₂ from interface 1, the Si face, (0001), of 4H-SiC under SiO₂", "note": "The stack was built round an H atom at this site, so a larger passivant may have less room than one that was there as the insulator grew. With the passivant: In HSE06's charge +3, +2, +1, 0 and −1 every held start rebonded, so that the defect left the site at which it was made, or spread into the glass. With the passivant: In HSE06's charge +3 and +2 the defect's rebonding has left Si175 short of a bond, about 4 Å away and 0.8 Å into the 4H-SiC from interface 1, the Si face, (0001), of 4H-SiC under SiO₂. In charge +2 an unpaired electron is centred there. In HSE06's charge +3 and +2 the defect's rebonding has left Si176 short of a bond, about 4 Å away and 1.2 Å into the 4H-SiC from interface 1, the Si face, (0001), of 4H-SiC under SiO₂. A carrier on such an atom counts as staying at the defect, but the place given doesn't follow it there.", "HSE06": 1.37, "HISS": 1.66, "TASK": 1.06, "r²SCAN": 0.91}, {"member": "a dangling bond on C, backed by three Si, at H185, 1.0 Å into the 4H-SiC from interface 2, the C face, (000-1), of 4H-SiC under SiO₂", "note": "The stack was built round an H atom at this site, so a larger passivant may have less room than one that was there as the insulator grew. In HSE06 the passivant isn't only a cap, as it also bonds to other atoms: in charge −1, Si18. Such a charge's energies aren't those of one bond.", "HSE06": 0.6, "HISS": 0.72, "TASK": 0.5, "r²SCAN": 0.35}, {"member": "a dangling bond on C, backed by three Si, at H187, 0.9 Å into the 4H-SiC from interface 2, the C face, (000-1), of 4H-SiC under SiO₂", "note": "The stack was built round an H atom at this site, so a larger passivant may have less room than one that was there as the insulator grew. In HSE06 the passivant isn't only a cap, as it also bonds to other atoms: in charge −1, Si206. Such a charge's energies aren't those of one bond.", "HSE06": 0.52, "HISS": 0.66, "TASK": 0.4, "r²SCAN": 0.24}, {"member": "a dangling bond on Si, backed by three C, at H183, 0.8 Å into the 4H-SiC from interface 1, the Si face, (0001), of 4H-SiC under SiO₂", "note": "In HSE06 these two charges are never the lowest together. The stack was built round an H atom at this site, so a larger passivant may have less room than one that was there as the insulator grew. In HSE06 the passivant isn't only a cap, as it also bonds to other atoms: in charge +1, C153; in charge −1, Si220. Such a charge's energies aren't those of one bond. With the passivant: In HSE06's charge +1 every held start rebonded, so that the defect left the site at which it was made, or spread into the glass. A level to a charge that stayed includes that rearrangement, which needn't be undone when the carrier returns.", "HSE06": 0.77, "HISS": 1.06, "TASK": 0.08, "r²SCAN": 0.18}], "agreement": {"margin": 0.05, "HISS against HSE06": {"on_each_member's_sign": {"agree": 4, "disagree": 0}, "on_each_pair's_order": {"agree": 6, "disagree": 0}, "mean_difference": 0.21, "mean_absolute_difference_as_percent_of_the_mean_size": 25.8, "mean_absolute_difference_in_changes_between_members_as_percent_of_their_mean_size": 24.3}, "TASK against HSE06": {"on_each_member's_sign": {"agree": 4, "disagree": 0}, "on_each_pair's_order": {"agree": 4, "disagree": 2}, "mean_difference": -0.305, "mean_absolute_difference_as_percent_of_the_mean_size": 37.4, "mean_absolute_difference_in_changes_between_members_as_percent_of_their_mean_size": 72.1}, "r²SCAN against HSE06": {"on_each_member's_sign": {"agree": 4, "disagree": 0}, "on_each_pair's_order": {"agree": 4, "disagree": 2}, "mean_difference": -0.395, "mean_absolute_difference_as_percent_of_the_mean_size": 48.5, "mean_absolute_difference_in_changes_between_members_as_percent_of_their_mean_size": 44.1}}}, {"quantity": "the level 0/−1 with the passivant, in eV over the valence edge of 4H-SiC", "methods_and_checks": ["Plane-wave PAW DFT, with waves that fade out about a cutoff of 510 eV and end at 561, the one k-point (¼, ¼, ¼) and 0.01 eV of Gaussian smearing. The meta-GGA r²SCAN and the screened hybrid HSE06 each relaxed all the atoms, at a fixed lattice. The learned potential PET-MAD proposed the forms. Each defect is in its lowest held charge, and a group such as OH is whole unless a note says otherwise. A layer's band edges are calculated apart, in the same functional on a k-mesh, and lined up by the potential at its inner atoms. They are the bulk material's, and lack a thin layer's confinement, though a monolayer's are those of the lone sheet. A crystal's have r²SCAN's shift from spin–orbit coupling, which nothing else has, and a glass's lie in the tails of its bands. Against 10 measured activation energies of H₂'s reaction with dangling bonds and of the H's loss, with zero-point terms, HSE06 was 0.35 eV off on average (16% of their size). That missed our marks, but beat predicting no change between like cases. The others' mean misses were: HISS 0.36 eV (17%), r²SCAN 0.39 eV (18%). At the Si and Ge of a channel, its barriers counted from H₂ in the gas were on average 0.33 eV too low (21%), and its energies to free an H atom 0.48 eV too high (18%). Some of the measured barriers count from H₂ dissolved in the oxide, which could move that first error by 0.1 eV (6%) either way. Those are all in Si, SiGe, SiC or SiO₂, and no other material's, passivant's or step's energy was checked. r²SCAN's anharmonic X–H stretches were on average 2.6% from 12 measured ones, some of them on free surfaces. That failed our check, as it did no better between like cases than predicting no change. Against 10 measured levels of dangling bonds at Si and SiC under SiO₂, HSE06 was 0.58 eV off on average (28% of the gap). That failed our check, as it did no better between like cases than predicting no change. On Si its +1/0 levels were on average 0.31 eV too low (28%), and its 0/−1 levels 0.13 eV too high (12%). On SiC those of a C adatom over a second-layer C, which may not be the measured centre, were 2.01 eV too high (62%). On the hollow site, which was tried afterwards, its +1/0 level was 0.43 eV too low (13%), and its 0/−1 level 0.92 eV too high (28%). Against 46 measured levels of main-group defects in bulk crystals, placed in the middle of such stacks' channels, HSE06 gave a value for 43, and was 0.13 eV off on average (7% of the gap). That missed our marks, but beat predicting no change between like cases. Against 24 measured levels of transition metals placed likewise, HSE06 was 0.18 eV off on average (13% of the gap). That passed our check. Against 9 measured levels in insulators, which are less surely assigned, HSE06 gave a value for 7, and was 0.54 eV off on average (8% of the insulator's calculated gap), mostly too low. That missed our marks, but beat predicting no change between like cases. Against 36 measured valence offsets at insulators, HSE06 was 0.73 eV off on average (36% of their size), mostly too low. That missed our marks, but beat predicting no change between like cases. HSE06's isotropic hyperfine couplings were a median of 22% from 9 measured ones. That missed our marks, but beat predicting no change between like cases. For SiO₂ on the polar faces of 4H-SiC, the HSE06 barrier for holes from 4H-SiC into amorphous SiO₂, at its (0001) face, is 0.64 eV (23%) under the median of 4 laboratories' measurements, which span 1.1 eV. For SiO₂ on the polar faces of 4H-SiC, the HSE06 barrier for electrons from the valence edge of 4H-SiC into amorphous SiO₂, at its (0001) face, is 0.72 eV (12%) under one laboratory's measurement."], "members": [{"member": "a dangling bond on C, backed by three Si (a C adatom over a second-layer C), at H182, 0.4 Å into the amorphous SiO₂ from interface 1, the Si face, (0001), of 4H-SiC under SiO₂", "note": "The stack was built round an H atom at this site, so a larger passivant may have less room than one that was there as the insulator grew. With the passivant: In HSE06's charge +3, +2, +1, 0 and −1 every held start rebonded, so that the defect left the site at which it was made, or spread into the glass. With the passivant: In HSE06's charge +3 and +2 the defect's rebonding has left Si175 short of a bond, about 4 Å away and 0.8 Å into the 4H-SiC from interface 1, the Si face, (0001), of 4H-SiC under SiO₂. In charge +2 an unpaired electron is centred there. In HSE06's charge +3 and +2 the defect's rebonding has left Si176 short of a bond, about 4 Å away and 1.2 Å into the 4H-SiC from interface 1, the Si face, (0001), of 4H-SiC under SiO₂. A carrier on such an atom counts as staying at the defect, but the place given doesn't follow it there.", "HSE06": 2.31, "HISS": 2.84, "TASK": 1.98, "r²SCAN": 1.88}, {"member": "a dangling bond on C, backed by three Si, at H185, 1.0 Å into the 4H-SiC from interface 2, the C face, (000-1), of 4H-SiC under SiO₂", "note": "The stack was built round an H atom at this site, so a larger passivant may have less room than one that was there as the insulator grew. In HSE06 the passivant isn't only a cap, as it also bonds to other atoms: in charge −1, Si18. Such a charge's energies aren't those of one bond.", "HSE06": 1.75, "HISS": 2.03, "TASK": 1.37, "r²SCAN": 1.35}, {"member": "a dangling bond on C, backed by three Si, at H187, 0.9 Å into the 4H-SiC from interface 2, the C face, (000-1), of 4H-SiC under SiO₂", "note": "The stack was built round an H atom at this site, so a larger passivant may have less room than one that was there as the insulator grew. In HSE06 the passivant isn't only a cap, as it also bonds to other atoms: in charge −1, Si206. Such a charge's energies aren't those of one bond.", "HSE06": 1.87, "HISS": 2.18, "TASK": 1.72, "r²SCAN": 1.54}, {"member": "a dangling bond on Si, backed by three C, at H183, 0.8 Å into the 4H-SiC from interface 1, the Si face, (0001), of 4H-SiC under SiO₂", "note": "In HSE06 these two charges are never the lowest together. The stack was built round an H atom at this site, so a larger passivant may have less room than one that was there as the insulator grew. In HSE06 the passivant isn't only a cap, as it also bonds to other atoms: in charge +1, C153; in charge −1, Si220. Such a charge's energies aren't those of one bond. With the passivant: In HSE06's charge +1 every held start rebonded, so that the defect left the site at which it was made, or spread into the glass. A level to a charge that stayed includes that rearrangement, which needn't be undone when the carrier returns.", "HSE06": 0.38, "HISS": 0.76, "TASK": -0.2, "r²SCAN": -0.02}, {"member": "a dangling bond on Si, backed by three O, at H189, 4.6 Å into the amorphous SiO₂ from interface 1, the Si face, (0001), of 4H-SiC under SiO₂", "note": "The stack was built round an H atom at this site, so a larger passivant may have less room than one that was there as the insulator grew. In HSE06 the passivant isn't only a cap, as it also bonds to other atoms: in charge −1, Si218. Such a charge's energies aren't those of one bond.", "HSE06": 0.53, "HISS": 0.97, "TASK": 0.27, "r²SCAN": 0.1}], "agreement": {"margin": 0.05, "HISS against HSE06": {"on_each_member's_sign": {"agree": 5, "disagree": 0}, "on_each_pair's_order": {"agree": 10, "disagree": 0}, "mean_difference": 0.388, "mean_absolute_difference_as_percent_of_the_mean_size": 28.4, "mean_absolute_difference_in_changes_between_members_as_percent_of_their_mean_size": 12.1}, "TASK against HSE06": {"on_each_member's_sign": {"agree": 4, "disagree": 1}, "on_each_pair's_order": {"agree": 10, "disagree": 0}, "mean_difference": -0.34, "mean_absolute_difference_as_percent_of_the_mean_size": 24.9, "mean_absolute_difference_in_changes_between_members_as_percent_of_their_mean_size": 18.8}, "r²SCAN against HSE06": {"on_each_member's_sign": {"agree": 4, "disagree": 0, "too_close_to_tell": 1}, "on_each_pair's_order": {"agree": 10, "disagree": 0}, "mean_difference": -0.398, "mean_absolute_difference_as_percent_of_the_mean_size": 29.1, "mean_absolute_difference_in_changes_between_members_as_percent_of_their_mean_size": 4.4}}}]}